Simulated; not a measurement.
{"formula": "CsTlSeO3", "space_group": "P-3m1", "property": "electric field gradients and quadrupole couplings", "method": {"name": "r²SCAN", "program": "dft", "known_error": "In our tests on 74 crystals, 83 quadrupole couplings of various elements lay typically 10% from the measured ones, and within 25% four times in five, though small ones can be far off."}, "notes": ["The gradients are for atoms at rest. Vzz is the tensor's principal value of largest size. A coupling is the size of eQVzz/h, for the isotope's tabulated quadrupole moment Q (Stone, IAEA, INDC(NDS)-0833, 2021). A site's number counts its element's sites in the structure's order.", "Spin–orbit coupling is left out, which can move the gradients at and beside Tl. In our tests it moved some heavy elements' by next to nothing, and Bi's in Bi₂Se₃ by over half.", "We haven't compared a gradient at Tl1 and Tl2 with measurement, so the known error doesn't cover it.", "The remaining notes are on the crystal's structure and ground state.", "The gap in r²SCAN is typically 20 to 30% too narrow, by our tests.", "With spin–orbit coupling a gap in r²SCAN is usually too narrow, so it needn't be nearer the real one than the gap without."], "structure": {"cell": {"a": 6.397, "c": 7.539}, "sites": [["Cs", "2d", "1/3", "2/3", 0.1572], ["Tl", "1a", 0, 0, 0], ["Tl", "1b", 0, 0, 0.5], ["Se", "2d", "1/3", "2/3", 0.6685], ["O", "6i", 0.1941, 0.8059, 0.764]], "relaxed_in": "r²SCAN", "starting_structure": "a guess, made by putting other elements into another crystal's structure, and relaxing or resizing it with learned potentials"}, "values": {"sites": {"Cs": {"Vzz_1e21_V_per_m2": 4.19, "asymmetry": 0.0, "isotope": "133Cs", "quadrupole_coupling_size_MHz": 0.347, "highest_NQR_line_MHz": 0.074}, "Tl1": {"Vzz_1e21_V_per_m2": -1.74, "asymmetry": 0.0}, "Tl2": {"Vzz_1e21_V_per_m2": -5.63, "asymmetry": 0.0}, "Se": {"Vzz_1e21_V_per_m2": -32.3, "asymmetry": 0.0}, "O": {"Vzz_1e21_V_per_m2": 13.8, "asymmetry": 0.01, "Vzz_axis": "towards a neighbouring Se", "isotope": "17O", "quadrupole_coupling_size_MHz": 8.55, "highest_NQR_line_MHz": 2.57}}}, "ground_state": {"method": "r²SCAN", "program": "dft", "energy_above_hull_meV_per_atom": 6, "magnetic_order": "none"}, "notes_on_the_results": {"notes": ["Among the atoms of O, Vzz lies along 3 different directions.", "By Löwdin's projections, O's p orbital along the axis of Vzz holds 1.38 electrons, and the two across it 1.77 each on average. These counts move charge from anions to cations, so they compare only between sites with like neighbours, and to about 0.03 electron. In our tests such counts followed large changes of a gradient, but not always those of about 10%."]}, "run_times": {"this_property": ["r²SCAN single point with electric field gradients (12 atoms, 144 k-points): 19 s on 4 vCPUs (Intel Xeon).", "r²SCAN single point (12 atoms, 144 k-points): 24 s on 4 vCPUs (Intel Xeon).", "Together these used 2.9 vCPU-minutes."]}}